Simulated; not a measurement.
{"formula": "SnSi2S6", "space_group": "C2/c", "property": "elastic stiffness", "method": {"name": "r²SCAN, from the stresses under strains of about 1% with the atoms relaxed, at 0 K", "program": "dft", "known_error": "In our tests of r²SCAN on semiconductors and insulators without moments, the bulk modulus was typically 6% from the measured one (167 crystals), and the shear modulus 4%, mostly too high (57)."}, "notes": ["The constants are the independent ones, in Voigt's notation, with x along a and y in the plane of a and b.", "The first three moduli are a polycrystal's, as Hill's means of Reuss's and Voigt's bounds, and they give the sound speeds and the Debye temperature. The hydrostatic bulk modulus is a single crystal's, in the limit of zero pressure. The minimum conductivity is Cahill's estimate of what vibrations alone would carry in the same solid fully disordered, at high temperature, and isn't the crystal's.", "An elastically stable crystal can still have unstable vibrations.", "The values leave out spin–orbit coupling.", "The remaining notes are on the crystal's structure and ground state.", "The gap in r²SCAN is typically 20 to 30% too narrow, by our tests."], "values": {"bulk_modulus_GPa": 25.9, "shear_modulus_GPa": 17.7, "young_modulus_GPa": 43.2, "poisson_ratio": 0.22, "elastically_stable": true, "elastic_constants_GPa": {"C11": 50.7, "C12": 18.9, "C13": 15.3, "C22": 35.4, "C23": 18.9, "C33": 44.7, "C44": 19.1, "C55": 19.5, "C66": 33.7, "C15": 9.1, "C25": 3.1, "C35": -2.9, "C46": 4.7}, "density_g_per_cm3": 2.82, "hydrostatic_bulk_modulus_GPa": 25.6, "bulk_modulus_bounds_GPa": [25.6, 26.3], "shear_modulus_bounds_GPa": [15.7, 19.6], "universal_anisotropy_index": 1.3, "bulk_over_shear_modulus": 1.47, "young_moduli_along_x_y_z_GPa": [36.3, 23.9, 32.2], "linear_compressibilities_along_x_y_z_per_TPa": [11.2, 17.0, 10.9], "longitudinal_sound_speed_km_per_s": 4.19, "transverse_sound_speed_km_per_s": 2.5, "mean_sound_speed_km_per_s": 2.77, "debye_temperature_K": 286, "minimum_lattice_thermal_conductivity_W_per_m_K": 0.61}, "structure": {"cell": {"a": 12.803, "b": 12.849, "c": 5.873, "beta": 116.48}, "sites": [["Sn", "4e", 0, 0.2083, 0.25], ["Si", "8f", 0.2139, 0.4216, 0.3216], ["S", "8f", 0.1083, 0.0889, 0.6005], ["S", "8f", 0.1281, 0.2883, 0.1004], ["S", "8f", 0.1582, 0.4342, 0.6126]], "relaxed_in": "r²SCAN", "starting_structure": "a calculated one from the Alexandria database"}, "ground_state": {"method": "r²SCAN", "program": "dft", "energy_above_hull_meV_per_atom": 71, "magnetic_order": "none"}, "run_times": {"this_property": ["r²SCAN relaxation in a fixed cell for the elastic constants, 9 runs (18 atoms, 45 k-points): from 6 s (4 steps) to 31 s (6 steps) on 16 vCPUs, summing to 2.9 min."]}}